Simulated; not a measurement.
{"formula": "LiCdF3", "space_group": "P6_322", "property": "orbital make-up of the electronic states", "method": {"name": "r²SCAN, with Löwdin's projections of the states", "program": "our DFT code", "known_error": "In our tests on 61 crystals, our DFT code and VASP agreed within 0.05 eV on a centre and 1 point on a share nine times in ten, but another choice of orbitals often changes a share by 10 to 60% of itself, and typically moves a centre by 0.1 eV, or by 0.3 for an early metal's d and 0.7 for a metal's p."}, "notes": ["Our DFT code projects the states on free atoms' orbitals, made orthogonal by Löwdin's method, and our own script averages over energy, so counts and shares are approximate.", "A shell's centre is the mean energy of the middle 80% of its filled states, over all its element's atoms, and its marks are the means around their 10% and 90% points. Its count includes its share of the bonds, so a formally empty shell has one too.", "What a shell has below the lowest energy that is counted, as in the 2s bands of N, O and F, is left out, so its count can be short.", "In our tests against measurement (in arXiv:1505.05245 and arXiv:2007.11150), r²SCAN put the d states of Zn and Cd 1.6 to 3.2 eV too high.", "Energies are from the valence-band top, and states are counted down to −12 eV, or −17 for Cd 4d. A shell may have gaps between its marks, so its centre is a mean and needn't be a level. Weight in a distant band can pull a mark far out, and the centre too.", "The shares of the highest filled and the lowest empty state are means over any states that are degenerate with them. Those within 0.3 eV can differ, since a flatter band nearby can outweigh that state.", "The remaining notes are on the crystal's structure and ground state.", "The gap of a halide in r²SCAN is typically 25 to 35% too narrow, by our tests."], "caution": "Some of these results are doubtful; see the notes after them.", "structure": {"cell": {"a": 5.318, "c": 4.885}, "sites": [["Li", "2b", 0, 0, 0.25], ["Cd", "2c", "1/3", "2/3", 0.25], ["F", "6g", 0.2963, 0, 0]], "relaxed_in": "r²SCAN", "starting_structure": "a calculated one, made by putting other elements into a structure from the Materials Project or the Crystallography Open Database and relaxing it with the learned potential PET-OMat"}, "values": {"filled_shells": {"Cd 4d": {"electrons_per_atom": 10.0, "centre_eV": -4.74, "lower_mark_eV": -5.4, "upper_mark_eV": -2.2}, "F 2p": {"electrons_per_atom": 5.8, "centre_eV": -1.72, "lower_mark_eV": -3.8, "upper_mark_eV": -0.5}}, "shares_within_0.3_eV_of_the_valence_band_top_percent": {"F 2p": 79, "Cd 4d": 20, "the rest": 1}, "shares_within_0.3_eV_of_the_conduction_band_bottom_percent": {"F 2p": 7, "the rest": 93}, "shares_of_the_highest_filled_state_percent": {"F 2p": 79, "Cd 4d": 20, "the rest": 1}, "shares_of_the_lowest_empty_state_percent": {"F 2p": 5, "the rest": 95}}, "ground_state": {"method": "r²SCAN", "program": "our DFT code", "energy_above_hull_meV_per_atom": 42, "magnetic_order": "none"}, "notes_on_the_results": {"notes": ["The rest of the states lies in shells that aren't named, such as most elements' outer s, or in no orbital, as between the atoms. At the conduction-band bottom it is so large that the named shells are a poor description. Most metals' empty p shells aren't projected on, so their neighbours' counts and shares take in part of that weight."]}, "run_times": {"this_property": ["Our DFT code, r²SCAN single point with density of states (10 atoms, 180 k-points, 12×12×12 k-mesh for the density of states): 6 s on 16 vCPUs (AMD EPYC)."]}}